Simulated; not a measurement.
{"formula": "Y4Rh3Zn", "space_group": "P4/mmm", "property": "orbital make-up of the electronic states", "method": {"name": "r²SCAN, with Löwdin's projections of the states", "program": "our DFT code", "known_error": "In our tests on 61 crystals, our DFT code and VASP agreed within 0.05 eV on a centre and 1 point on a share nine times in ten, but another choice of orbitals often changes a share by 10 to 60% of itself, and typically moves a centre by 0.1 eV, or by 0.3 for an early metal's d and 0.7 for a metal's p."}, "notes": ["Our DFT code projects the states on free atoms' orbitals, made orthogonal by Löwdin's method, and our own script averages over energy, so counts and shares are approximate.", "A shell's centre is the mean energy of the middle 80% of its filled states, over all its element's atoms, and its marks are the means around their 10% and 90% points. Its count includes its share of the bonds, so a formally empty shell has one too.", "In our tests against measurement (in arXiv:1505.05245 and arXiv:2007.11150), r²SCAN put the d states of Zn and Cd 1.6 to 3.2 eV too high.", "Energies are from the Fermi level, and states are counted down to −12 eV, or −17 for Y 4d and Zn 3d. A shell may have gaps between its marks, so its centre is a mean and needn't be a level. Weight in a distant band can pull a mark far out, and the centre too.", "Densities of states are of both spins, and are converged to about 5%, except beside narrow peaks and in dips. Those at the Fermi level are averaged over about 0.1 eV, so beside a steep edge they take in its tail.", "The rest of the states lies in shells that aren't named, such as most elements' outer s, or in no orbital, as between the atoms. Most metals' empty p shells aren't projected on, so their neighbours' counts and shares take in part of that weight.", "The d shell of Y is wide enough to take in part of the neighbours' states, so its weight in the filled states and at the Fermi level can be too high."], "structure": {"cell": {"a": 4.862, "c": 6.953}, "sites": [["Y", "4i", 0, 0.5, 0.2434], ["Rh", "1a", 0, 0, 0], ["Rh", "1b", 0, 0, 0.5], ["Rh", "1c", 0.5, 0.5, 0], ["Zn", "1d", 0.5, 0.5, 0.5]], "relaxed_in": "r²SCAN", "starting_structure": "a calculated one from the Alexandria database"}, "values": {"filled_shells": {"Y 4d": {"electrons_per_atom": 2.1, "centre_eV": -2.3, "lower_mark_eV": -4.0, "upper_mark_eV": -0.5}, "Rh 4d": {"electrons_per_atom": 8.4, "centre_eV": -2.4, "lower_mark_eV": -3.3, "upper_mark_eV": -1.4}, "Zn 3d": {"electrons_per_atom": 9.9, "centre_eV": -7.51, "lower_mark_eV": -7.5, "upper_mark_eV": -7.5}}, "states_at_the_fermi_level_per_eV_per_atom": 0.58, "mean_states_per_eV_per_atom_in_ranges_from_the_fermi_level": {"−1.5 to 0 eV": 0.49, "−0.3 to 0 eV": 0.54, "0 to 0.3 eV": 0.58, "0 to 1.5 eV": 0.69}, "shares_at_the_fermi_level_percent": {"Y 4d": 42, "Rh 4d": 33, "the rest": 25}, "states_at_the_fermi_level_per_eV_per_atom_of_its_element": {"Y 4d": 0.49, "Rh 4d": 0.51, "Zn 3d": 0.013}}, "ground_state": {"method": "r²SCAN", "program": "our DFT code", "energy_above_hull_meV_per_atom": 33, "magnetic_order": "none"}, "notes_on_the_results": {"notes": ["Within 1.5 eV of the Fermi level the density of states, per eV and atom and averaged over about 0.1 eV, is highest (0.96) at +1.40 eV. Within 1.5 eV of the Fermi level it is lowest (0.37) at −0.80 eV.", "The remaining notes are on the crystal's structure and ground state.", "Another structure of this formula, one built by analogy with a form of Y₄RuRh₃, in space group Pmmm, lies 17 meV per atom below the crystal."]}, "run_times": {"this_property": ["Our DFT code, r²SCAN single point with density of states (8 atoms, 245 k-points, 1,960-point k-mesh for the density of states): 14 s on 16 vCPUs (Intel Xeon)."]}}